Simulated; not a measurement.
{"subject": "GaAs with C on 3.7% of the Ga sites (8.1×10²⁰ cm⁻³)", "series": ["Dopants on 3.7% of the Ga sites of GaAs (8.1×10²⁰ cm⁻³)", "C on Ga in GaAs"], "host": {"name": "GaAs", "space_group": "F-43m", "conventional_vectors_ang": {"a": [5.668, 0.0, 0.0], "b": [0.0, 5.668, 0.0], "c": [0.0, 0.0, 5.668]}, "about": "Its lattice was relaxed beforehand in our DFT code, with r²SCAN.", "conduction_edge_at": "Γ", "valence_edge_at": "Γ"}, "cell": {"about": "One neutral dopant in a periodic cell with the undoped lattice, so the dopants form an ordered array, all of them substitutional, with no pairs, clusters or compensating defects. It doesn't show whether so much can be dissolved, or how much of it would be active in a real sample. In particular, one neutral dopant can't form a negative DX centre by taking another's electron.", "formula": "Ga26As27C", "nearest_dopants_apart_ang": 12.0, "vectors_ang": [[0.0, 8.502, 8.502], [8.502, 0.0, 8.502], [8.502, 8.502, 0.0]]}, "structure": {"method": "r²SCAN in VASP 6.6.1 (our patched build), on a k-mesh of 3×3×3, through Γ, with our own optimiser. PBEsol first relaxed 6 starts with no symmetry in a cell of 64 atoms: the dopant on its site, with its neighbours moved out or in, with a bond broken in either of two ways, and shaken. r²SCAN then relaxed the lowest few there, each with the symmetry that it nearly had, and the best once more with no symmetry and a bond stretched. The lowest, and up to three others that might be lower at this concentration, were then relaxed in this cell. A form with less symmetry is taken only if it's lower by about 0.03 eV. In r²SCAN, a dopant whose valence differs from the replaced atom's began with a moment, and unless one is given lost it, or was lower without it. A hybrid's own relaxation, which wasn't run, might trap a carrier that this leaves free.", "site": "Ga site, beside 4 As", "point_group": "-43m", "keeps_the_site's_symmetry": true, "dopant's_move_ang": 0.0, "bonds_ang": ["As 2.172", "As 2.172", "As 2.172", "As 2.172"], "the_replaced_atom's_bonds_ang": ["As 2.454", "As 2.454", "As 2.454", "As 2.454"], "atoms_near_the_dopant_ang": ["C 0.000 0.000 0.000", "As 1.254 -1.254 -1.254", "As -1.254 -1.254 1.254", "As 1.254 1.254 1.254", "As -1.254 1.254 -1.254", "Ga 2.794 2.794 -0.008", "Ga -2.794 -2.794 -0.008", "Ga 2.794 -0.008 2.794", "Ga 0.008 -2.794 2.794", "Ga -2.794 -0.008 -2.794", "Ga 0.008 2.794 -2.794", "Ga -0.008 2.794 2.794", "Ga -2.794 0.008 2.794", "Ga -2.794 2.794 0.008", "Ga -0.008 -2.794 -2.794", "Ga 2.794 0.008 -2.794", "Ga 2.794 -2.794 0.008"]}, "lattice_strain": {"method": "r²SCAN in VASP 6.6.1 (our patched build): the doped cell's stress, less the undoped cell's and corrected for the plane waves' cutoff and the forces left on its atoms, over the host's stiffness. This is the strain that would free the cell, to first order, averaged over the dopant's orientations. It includes the free carriers' own effect. The bands below are at the undoped lattice, and the gap's further change is the undoped host's under this strain, in r²SCAN.", "known_error": "Against measured lattices, for 17 dopants in Si, Ge, diamond, GaAs, GaSb and two oxides, the median error in the strain over the dopants' density was 0.25 Å³, or 9%, with every sign right, which passed our check. In those oxides, Nb's in SrTiO₃ was 1% too large, and Sn's in In₂O₃ 37% too small. It has no layered host.", "mean_linear_strain_percent": -0.494, "linear_strain_over_the_dopants'_density_ang3": -6.08, "gap's_further_change_eV": 0.119}, "bands": {"method": "Each method is a self-consistent run in VASP 6.6.1 (our patched build) on the structure above, with a Gaussian smearing of 0.08 eV and no spin–orbit coupling. Our own script unfolds its orbitals by projecting them on the host's Bloch states. A doped cell's band edge is where most of the weight of the host's edge state has gone, so the dopant's own states may lie in the gap beyond it. Where the dopant splits degenerate states, an edge or valley is the mean of those that fold onto one k-point of the cell. Changes are from the same cell with no dopant, and an edge's own shift is against the mean potential at the cores of the host's atoms beyond the dopant's neighbours. A share on an atom is that of the weight within all the atoms' spheres. Carriers count as free where over half of their orbital (or 35%, if that gives a whole number of them) lies on the host's few states nearest the edge, or nearly all on its nearest dozen, and the edge itself holds some. Two filled orbitals that share one such state evenly count as one. The plane waves reach 430 eV, with the PAW files As_GW, C_GW and Ga_d_GW. Levels are from the doped cell's valence edge, and their ranges are over the k-points that were run. The dopant's own are the states with over a quarter of their weight on it, within the energies that were looked at. For these levels, an edge that isn't well defined is taken as the undoped cell's, aligned by the potential at the cores, or, in a cell with no free carriers or partly filled band, as its lowest empty level, if that is higher.", "known_error": "Which of a dopant's carriers are bound, and its own levels, weren't checked against measurements, and one dopant in a cell can't be a mixture of charge states. Mo on 6.25% of In₂O₃'s In sites has no free electrons here in HSE06, though measured Mo-doped films have 2 to 5×10²⁰ cm⁻³. In our tests on F in ZnO and Al in Si, a cutoff of 620 eV with finer grids moved the meta-GGAs' change of gap, Fermi level and mass by at most 1%. For Al in 54 atoms of Si, a finer k-mesh moved HSE06's by 3%, 1% and under 1%. The array's shape matters. For 147 dopants in two shapes of cell, scaled to one concentration, r²SCAN's change of gap differed by a median of 0.012 eV (28% of it), and for one in ten by over 0.04 eV, or more than its own size. ", "HSE06, a screened hybrid": {"k_mesh": "2×2×2, through Γ", "spin": "It was run without spin.", "outcome": "The dopant mixes so strongly with the host's conduction band that its electrons are neither clearly free nor clearly bound, so they are given no number, Fermi level or mass.", "undoped_gap_eV": 1.318, "conduction_edge": {"note": "It isn't well defined, since the dopant spreads its weight over levels that lie well apart.", "split_between": [{"shift_eV": -1.191, "weight_percent": 24}, {"shift_eV": 0.168, "weight_percent": 71}]}, "valence_edge": {"shift_eV": -0.025, "weight_kept_percent": 97, "on_the_dopant_percent": 0.5}, "next_valleys": [{"band": "conduction", "at": "L", "from_the_edge_when_undoped_eV": 0.405, "change_eV": null}], "impurity_bands_in_the_gap": [{"range_at_its_few_k_points_eV": [0.15, 1.53], "on_the_dopant_percent": 18, "on_its_neighbours_percent": 32, "can_hold_electrons": 2}], "energies_looked_at_eV": [-1.0, 4.8], "notes": ["Its k-mesh is too coarse to give a wide band's mean level or filling, and may part one such band into several entries."]}, "r²SCAN, a meta-GGA": {"k_mesh": "6×6×6, through Γ", "spin": "It was started with a moment, and lost it.", "outcome": "It gives no free carriers to the host's bands. The Fermi level lies in a partly filled band of the dopant's own making.", "conduction_edge": {"note": "It isn't well defined, since the dopant spreads its weight over levels that lie well apart.", "split_between": [{"shift_eV": -1.07, "weight_percent": 25}, {"shift_eV": 0.177, "weight_percent": 70}]}, "valence_edge": {"shift_eV": -0.025, "weight_kept_percent": 97, "on_the_dopant_percent": 0.4}, "next_valleys": [{"band": "conduction", "at": "L", "from_the_edge_when_undoped_eV": 0.41, "change_eV": null}], "impurity_bands_in_the_gap": [{"mean_eV": 0.82, "range_eV": [0.0, 1.24], "filled_percent": 50, "on_the_dopant_percent": 19, "on_its_neighbours_percent": 32, "can_hold_electrons": 2}], "energies_looked_at_eV": [-1.2, 4.5]}, "TASK, a meta-GGA made for band gaps": {"k_mesh": "6×6×6, through Γ", "spin": "It was started with a moment, and lost it.", "outcome": "It gives no free carriers to the host's bands. The Fermi level lies in a partly filled band of the dopant's own making.", "conduction_edge": {"note": "It isn't well defined, since the dopant spreads its weight over levels that lie well apart.", "split_between": [{"shift_eV": -1.365, "weight_percent": 20}, {"shift_eV": 0.151, "weight_percent": 74}]}, "valence_edge": {"shift_eV": -0.019, "weight_kept_percent": 97, "on_the_dopant_percent": 0.4}, "next_valleys": [{"band": "conduction", "at": "L", "from_the_edge_when_undoped_eV": 0.337, "change_eV": null}], "impurity_bands_in_the_gap": [{"mean_eV": 1.1, "range_eV": [0.2, 1.49], "filled_percent": 50, "on_the_dopant_percent": 20, "on_its_neighbours_percent": 35, "can_hold_electrons": 2}], "energies_looked_at_eV": [-1.0, 5.1]}, "LAK, a meta-GGA made for gaps and bonding": {"k_mesh": "6×6×6, through Γ", "spin": "It was started with a moment, and lost it.", "outcome": "It gives no free carriers to the host's bands. The Fermi level lies in a partly filled band of the dopant's own making.", "conduction_edge": {"note": "It isn't well defined, since the dopant spreads its weight over levels that lie well apart.", "split_between": [{"shift_eV": -1.265, "weight_percent": 20}, {"shift_eV": 0.134, "weight_percent": 75}]}, "valence_edge": {"shift_eV": -0.022, "weight_kept_percent": 97, "on_the_dopant_percent": 0.5}, "next_valleys": [{"band": "conduction", "at": "L", "from_the_edge_when_undoped_eV": 0.272, "change_eV": null}], "impurity_bands_in_the_gap": [{"mean_eV": 1.04, "range_eV": [0.17, 1.43], "filled_percent": 50, "on_the_dopant_percent": 20, "on_its_neighbours_percent": 34, "can_hold_electrons": 2}], "energies_looked_at_eV": [-1.2, 4.8]}, "agreement": "The methods that give one agree on the number of free carriers."}, "run_times": ["PBEsol relaxation of a doped cell in VASP, 6 runs (64 atoms): 258 to 586 s each on 8 vCPUs (AMD EPYC, Intel Xeon).", "r²SCAN relaxation of a doped cell in VASP, 4 runs (54 to 64 atoms): 657 to 12,710 s each on 32 vCPUs (AMD EPYC, Intel Xeon).", "r²SCAN relaxation of a doped cell in VASP (54 atoms): 1,498 s on 16 vCPUs (AMD EPYC).", "r²SCAN bands of the doped cell in VASP, 2 runs (54 atoms): 1,437 to 2,304 s each on 32 vCPUs (AMD EPYC).", "r²SCAN stress of the doped cell in VASP (54 atoms): 4,923 s on 32 vCPUs (AMD EPYC).", "r²SCAN stress of the undoped cell in VASP (54 atoms): 2,200 s on 32 vCPUs (AMD EPYC).", "r²SCAN bands of the undoped cell in VASP (54 atoms): 1,223 s on 32 vCPUs (Intel Xeon).", "TASK bands of the doped cell in VASP (54 atoms): 2,302 s on 32 vCPUs (Intel Xeon).", "TASK bands of the undoped cell in VASP (54 atoms): 1,395 s on 32 vCPUs (AMD EPYC).", "LAK bands of the doped cell in VASP (54 atoms): 1,705 s on 32 vCPUs (AMD EPYC).", "LAK bands of the undoped cell in VASP (54 atoms): 773 s on 32 vCPUs (AMD EPYC).", "HSE06 bands of the doped cell in VASP (54 atoms): 5,467 s on 32 vCPUs (AMD EPYC).", "HSE06 bands of the undoped cell in VASP (54 atoms): 4,885 s on 32 vCPUs (AMD EPYC).", "HSE06 bands of the undoped cell with carriers in a uniform background in VASP (54 atoms): 6,140 s on 32 vCPUs (AMD EPYC)."]}